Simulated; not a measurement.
{"formula": "MnFe2O4", "space_group": "Fd-3m", "property": "core-level shift in X-ray photoemission", "of": {"line": "Mn 2p", "reference": "ferromagnetic MnP, in space group 62"}, "method": {"name": "r²SCAN without a U or spin–orbit coupling, with a core electron taken out of one atom in a supercell of 56 atoms, and the valence electrons relaxed (ΔSCF). Our own script subtracts the reference crystal's result", "program": "VASP 6.6.1, with our DFT code and pydefect 0.10.1 for a charged supercell's images", "known_error": "Our only tests on magnets were ten lines of Fe, Co, Ni, NiO, Co₃Sn₂S₂, CuBi₂O₄ and VN (to which r²SCAN gives moments), of which divalent Cu's lay 1.5 eV below the measured one, and the others from 0.7 below to 0.4 above, while in ionic oxides without moments most lines were about 1 eV too high."}, "notes": ["The hole leaves the supercell charged. The screening part includes a correction of +0.36 eV for its periodic images, with the electrons' permittivity of 6.7 that our DFT code gives in PBEsol+U.", "Counted from the valence band's top, as the known error's measurements of such crystals are too, a shift tells as much of that top as of the atom's charge. Counted from the Fermi level, as most spectra are, the line would lie higher by up to that top's real distance from the conduction band. The top is r²SCAN's, whose error differs between kinds of state, so a small shift between two crystals with unlike tops may be the functional's.", "A positive shift is a higher binding energy than the reference's. The initial-state part is from the level's depth in the ground state, and the screening part is positive where the hole is screened less well than in the reference. Satellites, vibrations and surfaces are left out.", "The level's depth is from the crystal's own cell, and the screening part from two runs of the supercell with the same settings, with the hole and without. There the hole's atom is a species of its own, and the others may have softer PAW files.", "The reference was calculated at its measured structure.", "The remaining notes are on the crystal's structure and ground state.", "In our tests on oxides, the gap in r²SCAN with a U missed measured ones by 0.5 eV on average, and was about as often too wide as too narrow.", "r²SCAN+U can choose the wrong magnetic order, or give one to a crystal that really has none."], "caution": "Some of these results are doubtful; see the notes after them.", "values": {"binding_energy_shift_eV": null, "counted_from": "the valence band's top", "reference_counted_from": "the Fermi level"}, "structure": {"origin_choice": 2, "cell": {"a": 8.533}, "sites": [["Mn", "8a", 0.125, 0.125, 0.125], ["Fe", "16d", 0.5, 0.5, 0.5], ["O", "32e", 0.2613, 0.2613, 0.2613]], "relaxed_in": "r²SCAN+U (U = 1.7 eV on Mn and 2.5 eV on Fe)", "starting_structure": "a calculated one from the Materials Project"}, "ground_state": {"method": "r²SCAN+U", "program": "our DFT code", "energy_above_hull_meV_per_atom": 0, "magnetic_order": "ferrimagnetic"}, "notes_on_the_results": {"notes": ["Without any hole, VASP's electrons ended with other moments or a much narrower gap, and so not in the crystal's own state. These numbers are that other state's, and aren't counted as this crystal's values.", "These are the figures that aren't counted. Mn: 639.49 eV, which is 0.79 higher than in ferromagnetic MnP: −1.59 from the level's depth in the ground state, and +2.37 from the screening of the hole.", "The spins were started in the crystal's ferrimagnetic order, but without its U. The calculated moment on Mn, if it is real, would split the line into a multiplet. That is left out, since the level is averaged over both spins, so a spectrum's tallest peak may lie elsewhere.", "In the reference, the hole changes its atom's moment from 1.9 to 0.3 μB, which is part of the screening there."]}, "run_times": {"this_property": ["Our DFT code, PBEsol+U DFPT permittivity and Born charges with their ground state (14 atoms, 6×6×6 k-mesh, 8×8×8 k-mesh for the field's response in a reduced basis, spin-polarised): 62 s on 16 vCPUs (AMD EPYC).", "pydefect, image-charge correction: 2 s on 4 vCPUs (AMD EPYC).", "Its runs, timed or not, include those on its reference."]}}